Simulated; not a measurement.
{"formula": "C5H6ClN3", "space_group": "P2_1/c", "property": "relaxed structure and formation energy", "method": {"name": "r²SCAN+rVV10", "program": "dft", "known_error": "On molecular and organic crystals with hydrogen in our tests, none with a Hubbard U, it put 14 formation energies 0.1 eV per atom below their measured enthalpies, and made volumes 5% too small, on average. Its competing phases and elements may have used any of our builds. Put on one zero, their energies agreed within 0.13 meV per atom in nine of ten, but about one magnetic run in fifty ended in another state."}, "notes": ["The hull is built from a list of measured and predicted phases of these elements, in the same method. Most of those were relaxed by a learned potential and then loosely by DFT, which in a few left the potential's cell as it was.", "The formation energy leaves out zero-point energy, which matters with so much hydrogen, and in our tests those of compounds rich in N–H bonds lay 0.06 to 0.19 eV per atom below their measured enthalpies.", "The cohesive energy is relative to free atoms, and not to free molecules.", "An organic compound can lie far above the hull and still keep, since its bonds change only over high barriers.", "The groups are judged by their atoms' distances, and leave out bonds to metals.", "A label such as C1 counts that element's sites, in the structure's order.", "The formation energy is relative to graphite, H₂ molecules, N₂ molecules and Cl₂ molecules.", "In a crystal of molecules, the gap in r²SCAN+rVV10 was typically 35 to 45% narrower than by G₀W₀ in our tests."], "structure": {"cell": {"a": 3.686, "b": 11.092, "c": 14.963, "beta": 95.8}, "sites": [["C", "4e", 0.1271, 0.0002, 0.2663], ["C", "4e", 0.1464, 0.09, 0.204], ["C", "4e", 0.2305, 0.2424, 0.5605], ["C", "4e", 0.2782, 0.0542, 0.1224], ["C", "4e", 0.3314, 0.6389, 0.6756], ["H", "4e", 0.0604, 0.7286, 0.935], ["H", "4e", 0.0675, 0.1822, 0.2162], ["H", "4e", 0.3038, 0.1991, 0.4995], ["H", "4e", 0.3808, 0.1986, 0.6183], ["H", "4e", 0.4221, 0.0998, -0.001], ["H", "4e", 0.4049, 0.7323, 0.6644], ["N", "4e", 0.2108, 0.615, 0.755], ["N", "4e", 0.3204, 0.1312, 0.0561], ["N", "4e", 0.3728, 0.5626, 0.6097], ["Cl", "4e", -0.0116, 0.0377, 0.3709]], "relaxed_in": "r²SCAN+rVV10", "before_relaxation": {"source": "a measured one from the Crystallography Open Database", "space_group": "P2_1/c", "cell": {"a": 3.833, "b": 11.116, "c": 15.429, "beta": 94.9}, "sites": [["C", "4e", 0.1483, 0.006, 0.2623], ["C", "4e", 0.1649, 0.0937, 0.2013], ["C", "4e", 0.2318, 0.2396, 0.5588], ["C", "4e", 0.2879, 0.0585, 0.1219], ["C", "4e", 0.3454, 0.6324, 0.6743], ["H", "4e", 0.0139, 0.7319, 0.9346], ["H", "4e", 0.0985, 0.1726, 0.2116], ["H", "4e", 0.2848, 0.2017, 0.5055], ["H", "4e", 0.3633, 0.2015, 0.6069], ["H", "4e", 0.407, 0.1071, 0.0102], ["H", "4e", 0.4078, 0.7119, 0.6648], ["N", "4e", 0.2316, 0.6096, 0.7521], ["N", "4e", 0.3242, 0.1345, 0.0564], ["N", "4e", 0.3816, 0.5579, 0.6092], ["Cl", "4e", 0.0136, 0.0437, 0.3635]]}}, "values": {"formation_energy_eV_per_atom": -0.101, "energy_above_hull_meV_per_atom": 259, "cohesive_energy_eV_per_atom": 4.65, "band_gap_eV": 3.41, "gap_is_direct": false, "least_direct_gap_eV": 3.58, "density_g_per_cm3": 1.57, "volume_Å3_per_atom": 10.14, "magnetic_order": "none", "covalent_groups_of_non_metals_per_formula_unit": {"C5H6ClN3": 1}, "dimensions_of_bonding": 0, "is_polar": false, "nearest_neighbours_Å": {"H–N": 1.03, "C–H": 1.08, "C–N": 1.32, "C–Cl": 1.75}, "neighbours": {"C1": "1 N at 1.33 Å, 1 C at 1.37 Å (N–C–C 126°) and 1 Cl at 1.75 Å", "C2": "1 H at 1.08 Å and 2 C at 1.37 and 1.42 Å (C–C–C 115°)", "C3": "3 H at 1.09 Å and 1 N at 1.44 Å", "C4": "2 N at 1.33 and 1.36 Å and 1 C at 1.42 Å", "C5": "1 H at 1.09 Å and 2 N at 1.32 and 1.34 Å (N–C–N 128°)", "H1, H2, H3, H4 and H6": "1 C at 1.08 to 1.09 Å", "H5": "1 N at 1.03 Å, facing 1 N at 1.91 Å (N–H···N 173°)", "N1 and N3": "2 C at 1.32 to 1.36 Å (114 to 117° apart)", "N2": "1 H at 1.03 Å and 2 C at 1.33 and 1.44 Å (C–N–C 123°)", "Cl": "1 C at 1.75 Å"}, "lowest_mixture_of_other_formulas": [{"formula": "NH4Cl", "space_group": "P-43m", "share_of_atoms": 0.4, "formation_energy_eV_per_atom": -0.706, "structure_is_from": "the Materials Project"}, {"formula": "C3H6N6", "space_group": "P2_1/c", "share_of_atoms": 0.333, "formation_energy_eV_per_atom": -0.23}, {"formula": "C", "share_of_atoms": 0.267}], "energy_above_that_mixture_meV_per_atom": 259}, "measured": ["The calculation began from the structure of COD 8106295 (doi:10.1515/ncrs-2017-0399).", "Measured: volume 10.99 Å³/atom (296 K, diffraction).", "Measured: volume 10.27 Å³/atom (293 K, diffraction)."], "notes_on_the_results": {"notes": ["DFT reaches this structure both by itself and after a learned potential has taken the relaxation's first steps. No distortion of lower symmetry was looked for, except any that an order of spins or orbitals brings, so the crystal may be unstable against one.", "Its volume ends 7% smaller than in the measured structure from which it began. The calculation leaves out thermal and zero-point expansion.", "The strongest bonds, judged by their lengths, form separate C₅H₆N₃Cl groups, and the shortest contact between those is H–N at 1.91 Å. Between atoms other than H it is N–N at 2.93 Å.", "Another structure of this formula, in space group P2_1/c too, made of separate C₅H₆N₃Cl molecules whose atoms are bonded differently, lies 42 meV per atom below the crystal. That structure has a formation energy of −0.143 eV per atom and 10.2 Å³ per atom, and is listed with 60 atoms in its primitive cell. On its own mesh of k-points, that structure's gap is 3.9 eV in r²SCAN+rVV10.", "The relaxed crystal is itself among the listed phases.", "No moments survive from a start with parallel spins.", "The band gap is indirect, from a point near k = (0.1, 0, 0.26) to the zone-boundary point k = (0.5, 0, 0). The least direct gap lies at the zone-boundary point k = (0.5, 0, 0). Here k is in the reciprocal axes of the conventional cell."]}, "run_times": {"relaxation_and_ground_state": ["The learned potential PET-MAD, first guess at the structure, which DFT may not use (60 atoms): 24 s on 4 vCPUs (AMD EPYC).", "r²SCAN+rVV10 single point, 2 runs (60 atoms, 20 k-points, spin-polarised): 13 to 17 s each on 16 vCPUs (AMD EPYC).", "r²SCAN+rVV10 relaxation, 5 runs (60 atoms): from 16 s (20 k-points, 2 steps) to 33 s (20 k-points, 15 steps) on 16 vCPUs (AMD EPYC), summing to 1.8 min.", "r²SCAN+rVV10 single point with band energies, 2 runs (60 atoms, 20 k-points): 12 s (bands at 28 k-points) and 26 s (bands at 64 k-points) on 16 vCPUs.", "Together these used 48 vCPU-minutes."]}}